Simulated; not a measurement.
{"formula": "Mg5Pt4Au", "space_group": "P4/mmm", "property": "Mössbauer parameters", "of": {"nucleus": "197Au"}, "method": {"name": "r²SCAN", "program": "dft", "known_error": "Those of linear gold(I) were 11 to 38% too small, and those of square-planar gold(III) up to 1.9 mm/s off, most of all where the measured one is near zero."}, "notes": ["Spin–orbit coupling is left out, which can move the gradients at and beside Pt and Au. In our tests it moved some heavy elements' by next to nothing, and Bi's in Bi₂Se₃ by over half.", "The line was fitted to shifts from −1.47 to +2.45 mm/s, so one outside that range may be further off."], "values": {"sites": {"Au": {"isomer_shift_mm_per_s": null, "quadrupole_splitting_mm_per_s": 1.07, "Vzz_1e21_V_per_m2": 10.1, "asymmetry": 0, "Vzz_axis": "along c"}}}, "structure": {"cell": {"a": 3.009, "c": 17.495}, "sites": [["Mg", "1a", 0, 0, 0], ["Mg", "2g", 0, 0, 0.1959], ["Mg", "2g", 0, 0, 0.3912], ["Pt", "2h", 0.5, 0.5, 0.0982], ["Pt", "2h", 0.5, 0.5, 0.2951], ["Au", "1d", 0.5, 0.5, 0.5]], "relaxed_in": "r²SCAN", "starting_structure": "a calculated one from the Alexandria database"}, "ground_state": {"method": "r²SCAN", "program": "dft", "energy_above_hull_meV_per_atom": 5, "magnetic_order": "none"}, "notes_on_the_results": {"notes": ["The parameters are for atoms at rest. Velocities are for the γ ray of 77.3 keV. The splitting has the sign of eQVzz, for the ground level's tabulated quadrupole moment Q of +547 mb (Stone, IAEA, INDC(NDS)-0833, 2021).", "At Au the isomer shift comes out as +4.23 mm/s.", "By Löwdin's projections in the DFT code, Au's d orbitals hold 9.82 electrons, and dxy + dx²−y² − (dxz + dyz)/2 − dz² is −0.01, with z along the axis of Vzz. These counts move charge from anions to cations, so they compare only between sites with like neighbours, and to about 0.03 electron. A positive imbalance makes Vzz more positive, but uneven p orbitals, which aren't counted, often outweigh it.", "The isomer shift is against a source in Pt, from the density at the nucleus by a straight line that is fitted to the measured shifts of 12 sites. It misses those by nearly a fifth of their range, so the shift isn't given as a value."]}, "run_times": {"this_property": ["r²SCAN single point with electric field gradients (10 atoms, 2,646 k-points): 99 s on 4 vCPUs (Intel Xeon).", "r²SCAN single point with electric field gradients on a coarser k-mesh as a check (10 atoms, 1,350 k-points): 54 s on 4 vCPUs (Intel Xeon).", "r²SCAN single point (10 atoms, 512 k-points): 21 s on 4 vCPUs (AMD EPYC).", "Together these used 12 vCPU-minutes."]}}